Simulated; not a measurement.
{"formula": "WMo3S8", "space_group": "P-6m2", "property": "core-level binding energy in X-ray photoemission", "of": {"line": "W 4f7/2"}, "method": {"name": "HSE06 without the valence electrons' spin–orbit coupling, with a core electron taken out of one atom in a supercell of 108 atoms, and the valence electrons relaxed (ΔSCF)", "program": "dft", "known_error": "In our tests without moments, this calculation in HSE06 put 15 measured lines of elements past Ti too low by 0.4 to 2.8 eV, so only differences between one element's crystals should be set against measurements."}, "notes": ["The hole leaves the supercell charged. The DFT code adds -0.07 eV for its periodic images, with the electrons' permittivity of 5.7 to 14.3 that it gives in r²SCAN.", "Counted from the valence band's top, an energy tells as much of that top as of the atom's charge, and a spectrum that is counted from the Fermi level would lie higher.", "The energies are the calculation's own, with no measured line to set their scale. In the supercell, the DFT code's search for a lower state of the electrons was off. Satellites, vibrations and surfaces are left out."], "caution": "The crystal's structure or ground state is in some doubt; see the notes after the results.", "structure": {"cell": {"a": 3.172, "c": 24.897}, "sites": [["W", "1a", 0, 0, 0], ["Mo", "1b", 0, 0, 0.5], ["Mo", "2h", "1/3", "2/3", 0.2503], ["S", "2g", 0, 0, 0.1878], ["S", "2g", 0, 0, 0.3128], ["S", "2h", "1/3", "2/3", 0.0627], ["S", "2h", "1/3", "2/3", 0.4375]], "relaxed_in": "r²SCAN+rVV10", "starting_structure": "a calculated one from the Alexandria database"}, "values": {"binding_energy_from_the_valence_band_top_eV": 31.91, "counted_from": "the valence band's top"}, "ground_state": {"method": "r²SCAN+rVV10", "program": "dft", "energy_above_hull_meV_per_atom": 0, "magnetic_order": "none"}, "notes_on_the_results": {"notes": ["The same calculation in plain r²SCAN gives 32.68 eV. Part of that difference is the core's own, and alike in all of the element's crystals.", "The remaining notes are on the crystal's structure and ground state.", "The crystal's relaxation began in space group P3m1 with 12 atoms in the primitive cell, and ended within 0.03 Å of the higher symmetry of space group P-6m2.", "At its size, the gap in r²SCAN+rVV10 is typically 20 to 40% too narrow, by our tests, and can be under half the real one."]}, "run_times": {"this_property": ["HSE06 single point (12 atoms, 81 k-points): 20 s on 16 vCPUs (AMD EPYC).", "r²SCAN DFPT permittivity and Born charges with their ground state (12 atoms, 242 k-points, further k-points of its own for the field's response): 22 s on 16 vCPUs (AMD EPYC).", "pydefect, image-charge correction: 2 s on 4 vCPUs (AMD EPYC).", "HSE06 ΔSCF core-level binding energy from a ground state and a spin-polarised core-hole run (108 atoms, 9 k-points): 87 min on 32 vCPUs (Intel Xeon).", "r²SCAN+rVV10 single point (12 atoms, 81 k-points): 9 s on 4 vCPUs (AMD EPYC).", "r²SCAN single point (12 atoms, 81 k-points): 7 s on 4 vCPUs (AMD EPYC).", "r²SCAN ΔSCF core-level binding energy from a ground state and a spin-polarised core-hole run (108 atoms, 9 k-points): 8.0 min on 16 vCPUs (AMD EPYC).", "Together these used 49 vCPU-hours."]}}